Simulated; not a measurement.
{"formula": "KLuW2O8", "space_group": "C2/c", "property": "the optical frequencies, with the atoms that move in each", "method": {"name": "lattice dynamics at Γ, starting from the crystal as relaxed in PBE0", "program": "our DFT code", "run_in": "PBE0", "as_run": ["Our DFT code calculated the vibrations at Γ by perturbation theory in PBE0, for the relaxed crystal. The force constants come from a coarser k-mesh than usual, and are corrected by the change that r²SCAN shows between the two."], "in_general": "The harmonic frequencies at the zone centre of the primitive cell are calculated in the ground state's own method and magnetic order, for a metal or an insulator. They leave out the longitudinal shift, anharmonicity and the rest of the zone, so they can't show that a crystal is stable. Against 15 or more crystals' measurements, r²SCAN's and HSE06's highest frequency was typically 2 or 3% off, more if soft. Our DFT code gives the force constants, or VASP the forces on displaced atoms, from which our own scripts take them. The scripts impose the crystal's symmetry and the acoustic sum rule, and find the modes."}, "notes": ["Our DFT code calculated the vibrations at Γ by perturbation theory in PBE0, for the relaxed crystal. The force constants come from a coarser k-mesh than usual, and are corrected by the change that r²SCAN shows between the two."], "values": {"lowest_optical_vibration_at_Γ_in_cm⁻¹": 59, "highest_vibration_at_Γ_without_the_longitudinal_shift_in_cm⁻¹": 968}, "structure": {"cell": {"a": 10.705, "b": 10.285, "c": 7.499, "beta": 131.06}, "sites": [["K", "4e", 0, 0.2027, 0.25], ["Lu", "4e", 0, 0.7739, 0.25], ["W", "8f", 0.197, 0.4989, 0.2343], ["O", "8f", 0.0201, 0.391, 0.9649], ["O", "8f", 0.1306, 0.0875, 0.6924], ["O", "8f", 0.1911, 0.4256, 0.4433], ["O", "8f", 0.2169, 0.1543, 0.1205]], "relaxed_in": "PBE0", "starting_structure": "a measured one from the Crystallography Open Database"}, "notes_on_the_results": {"notes": ["Optical vibrations at Γ in cm⁻¹, each with the element that has the largest share of its kinetic energy: 59 (58% Lu), 88 (79% W), 94 (49% Lu), 101 (39% W), 102 (44% Lu), 106 (45% Lu), 109 (48% W), 111 (79% K), 112 (60% Lu), 118 (53% W), 125 (83% K), 128 (47% K), 136 (63% K), 140 (63% W), 150 (67% K), 151 (44% K), 161 (71% O), 164 (83% O), 167 (69% W), 178 (70% O), 185 (42% W), 196 (43% O), 212 (95% O), 218 (50% W), 220 (56% O), 235 (89% O), 236 (95% O), 259 (56% O), 269 (86% O), 283 (80% O), 288 (91% O), 293 (99% O), 298 (98% O), 302 (96% O), 310 (98% O), 322 (90% O), 330 (95% O), 345 (94% O), 348 (94% O), 354 (89% O), 370 (86% O), 374 (94% O), 384 (94% O), 401 (94% O), 411 (87% O), 425 (96% O), 432 (96% O), 440 (97% O), 446 (98% O), 459 (99% O), 469 (87% O), 532 (100% O), 535 (100% O), 598 (91% O), 616 (92% O), 669 (98% O), 674 (98% O), 737 (95% O), 760 (94% O), 766 (94% O), 785 (93% O), 787 (91% O), 789 (92% O), 819 (91% O), 850 (92% O), 904 (99% O), 936 (97% O), 952 (98% O), 968 (97% O). In a polar crystal these are the transverse frequencies.", "Each element's frequency in cm⁻¹, if one of its atoms moved in every primitive cell, all in step, with the other atoms held, as a root mean square over sites and directions: K 129, Lu 136, W 275 and O 529. The root mean square of all the frequencies at Γ, with the three acoustic ones as zero, is 449 cm⁻¹."]}, "run_times": {"this_calculation": ["Our DFT code, PBE0 DFPT Γ-point phonons with their ground state (24 atoms, 16 k-points): 33 min on 16 vCPUs (AMD EPYC).", "Our DFT code, r²SCAN DFPT Γ-point phonons with their ground state, 2 runs (24 atoms): 32 s (16 k-points) and 35 s (3×3×3 k-mesh) on 16 vCPUs (AMD EPYC).", "Together these used 9.2 vCPU-hours."]}}